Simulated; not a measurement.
{"formula": "HfNi4Rh", "space_group": "F-43m", "property": "plasma frequency and Fermi velocity", "method": {"name": "r²SCAN", "program": "The DFT code and BoltzTraP2 26.3.1", "known_error": "In our tests on 28 metals, its plasma frequencies missed the measured ones by 13% in the median and were mostly too high, most of all in the magnets Fe and FeSn, at 1.7 and 2.6 times the measured."}, "notes": ["BoltzTraP2 interpolated the bands from 104 irreducible k-points. The sums over the Fermi surface are at 300 K, without spin–orbit coupling. The plasma frequency is Drude's, unscreened. All electrons are taken to have one mean free path λ, which isn't calculated. Correlations that make electrons heavier are left out.", "These are the figures of the magnetic order that is given, and can change much with that order.", "The remaining notes are on the crystal's structure and ground state.", "The magnetic orders were compared without spin–orbit coupling, which is strong on Rh, and can change which is lowest."], "caution": "The crystal's structure or ground state is in some doubt; see the notes after the results.", "values": {"plasma_frequency_eV": 3.16, "rms_fermi_velocity_1e5_m_per_s": 2.35, "resistivity_times_mean_free_path_1e-16_ohm_m2": 12.8, "spin_polarisation_of_current_percent": -1}, "structure": {"cell": {"a": 6.685}, "sites": [["Hf", "4a", 0, 0, 0], ["Ni", "16e", 0.6236, 0.6236, 0.6236], ["Rh", "4c", 0.25, 0.25, 0.25]], "relaxed_in": "r²SCAN", "starting_structure": "a calculated one from the Alexandria database"}, "ground_state": {"method": "r²SCAN", "program": "dft", "energy_above_hull_meV_per_atom": 11, "magnetic_order": "ferromagnetic"}, "notes_on_the_results": {"notes": ["The mean plasma frequency is 2.23 eV for the majority spin and 2.25 eV for the minority spin, which add in squares. In these sums the two spins have 0.20 and 0.67 states per eV and atom, with root-mean-square velocities of 3.42 and 1.90 × 10⁵ m/s. With one relaxation time, the current's spin polarisation is 1%, in favour of the minority spin.", "The remaining notes are on the crystal's structure and ground state.", "DFT often gives a metal weak moments that the real one lacks, so this one's may not be real."]}, "run_times": {"this_property": ["r²SCAN single point with band energies, 2 runs (6 atoms, 12×12×12 k-mesh, spin-polarised): 32 s (bands at 45 k-points) and 39 s (bands at 104 k-points) on 4 vCPUs (Intel Xeon).", "r²SCAN single point with band energies (6 atoms, 12×12×12 k-mesh, bands at 320 k-points, spin-polarised): 21 s on 16 vCPUs (Intel Xeon).", "BoltzTraP2, band interpolation and Boltzmann transport, 2 runs (6 atoms, 13 bands): 7 s (45 irreducible k-points) and 7 s (104 irreducible k-points) on 4 vCPUs (Intel Xeon).", "Together these used 11 vCPU-minutes."]}}